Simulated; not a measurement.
{"formula": "ZnV2O4", "space_group": "Cm", "property": "Bader charges", "method": {"name": "r²SCAN+U (U = 1 eV on V), with Bader's analysis of the density", "program": "our DFT code", "known_error": "In our tests on over 100 crystals, our DFT code's and VASP's mean charges of an element differed by 0.01 e in the median, and by about 0.3 e at most, in perchlorates, where our DFT code's match a calculation with all the electrons."}, "notes": ["A Bader charge is not an oxidation state: in a salt it's usually smaller, and in an alloy it also counts how the atoms share the space.", "Our own script averages the atoms' charges, and gives any maximum of the density on a bond between two like atoms of a non-metal or metalloid to those atoms.", "The remaining notes are on the crystal's structure and ground state.", "In our tests on oxides, the gap in r²SCAN with a U missed measured ones by 0.5 eV on average, and was about as often too wide as too narrow.", "r²SCAN+U can choose the wrong magnetic order, or give one to a crystal that really has none.", "With a U, an order of the d orbitals can distort a crystal far more than it really does."], "values": {"mean_charges_e": {"Zn": 1.34, "V": 1.94, "O": -1.3}, "mean_basin_volumes_Å3": {"Zn": 9.6, "V": 8.3, "O": 12.2}}, "structure": {"cell": {"a": 10.318, "b": 5.943, "c": 5.945, "beta": 124.68}, "sites": [["Zn", "2a", 0, 0, 0], ["Zn", "2a", 0.3756, 0, 0.1257], ["V", "2a", 0.376, 0, 0.6326], ["V", "2a", 0.7542, 0, 0.26], ["V", "4b", 0.1278, 0.2474, 0.6302], ["O", "2a", 0.13, 0, 0.8544], ["O", "2a", 0.1337, 0, 0.4024], ["O", "2a", 0.6232, 0, 0.8663], ["O", "2a", 0.6251, 0, 0.3994], ["O", "4b", 0.3646, 0.2336, 0.8563], ["O", "4b", 0.3857, 0.2376, 0.3961]], "relaxed_in": "r²SCAN+U (U = 1 eV on V)", "starting_structure": "a calculated one from the Materials Project"}, "ground_state": {"method": "r²SCAN+U", "program": "our DFT code", "energy_above_hull_meV_per_atom": 73, "magnetic_order": "antiferromagnetic"}, "notes_on_the_results": {"notes": ["The remaining notes are on the crystal's structure and ground state.", "The crystal's structure is within 0.1 Å of space group R3m.", "The crystal's relaxation began in space group R3m with 14 atoms in the primitive cell, and didn't keep that symmetry.", "The crystal lies 73 meV per atom above another structure of this formula, one from the Materials Project in space group I4_1/a."]}, "run_times": {"this_property": ["Our DFT code, r²SCAN+U single point with Bader charges (28 atoms, 200 k-points, spin-polarised): 2.6 min on 16 vCPUs (AMD EPYC)."]}}